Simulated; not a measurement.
{"material": "Pb(111) on ZnO(11−20) (wurtzite structure)", "family": "metal films on oxides and halides", "design": {"metal": "Pb(111)", "substrate": "ZnO(11-20)"}, "interface": "Pb(111) on ZnO(11−20) (wurtzite structure)", "metal_structure": "fcc", "model": "A clean film on a clean face, at 0 K. It is strained to a common cell with at least six of its atoms to a layer, and never to a smaller one or a multiple of that, even where the two lattices match, so it usually meets the face at many different sites. The work of adhesion is the work to part them, or twice the metal's surface energy if that is less. The contact angle follows from it by the Young–Dupré equation.", "method": "r²SCAN+rVV10 with PAW at 450 eV, in the DFT code. The learned potential PET-MAD searched for the face's reconstruction and the film's placing, and DFT relaxed the lowest that it found, with the ceramic's lower half held and the film's outer layers rigid. There is no dipole correction. Each material's crystal and surface energy, and an insulator's band edges, were calculated once beforehand, and aren't among this design's timed runs.", "check_against_measurements": {"summary": "The work of adhesion was compared with published wetting, mostly read at second hand (Harding 1970, Ogino 1973, Li 1992, Gladkikh 2015, and others). Nearly all is of liquid drops, whose works were divided by 0.78, the median ratio of the liquids' measured tensions to the calculated surface energies. On 46 pairs, changes were 0.73 J/m² off, against 0.84 for predicting none, but changes of substrate alone were no better than predicting none, and Fe, Co and Ni on silica came out about 1 J/m² too low. So the least change is supported only for a change of metal. A single contact angle, fitted to all pairs, does better, at 0.60. Pairs that reacted in the laboratory were left out, though some are allowed here, such as Ti on MgO. The angle was not scored, and the height and the barrier are unchecked. Three pairs that were found later, on Y₂O₃ and BaTiO₃, were missed by 0.4 to 0.6 J/m², and leave those figures nearly as they are. Only 16 of the listed crystals were compared, so the rest are unchecked, as are films of Sb, Bi and compounds.", "properties": {"work of adhesion": {"bar": "missed, with an error in a change of 0.73 J/m² where at most 0.45 was allowed, and 73% of signs right where 80% were needed", "least_change_taken_as_resolved": "0.8 J/m²"}}, "failed": {"a work of adhesion's change between two substrates": "an error in a change of 0.68 J/m², against a bar of 0.45 and 0.60 for predicting no change"}}, "warnings": ["A barrier below about 1 eV may be no barrier at all, since r²SCAN's Fermi level stops near its own conduction edge, which lies up to 0.8 eV below HSE06's."], "caution": "Some of these results are doubtful; see the notes after them.", "work_of_adhesion_J_per_m2": 0.73, "work_to_part_J_per_m2": 0.73, "work_to_part_before_sides_relax_J_per_m2": 1.07, "work_to_part_by_PET_MAD_J_per_m2": 0.55, "given_back_as_sides_relax_J_per_m2": {"film": 0.16, "ceramic": 0.18}, "contact_angle_degrees": 56, "metal_surface_energy_J_per_m2": 0.47, "ceramic_surface_energy_mean_of_both_faces_J_per_m2": 1.36, "first_layer_above_highest_ceramic_atom_angstrom": 2.5, "first_layer_to_nearest_ceramic_atom": {"Pb–Zn": {"least_angstrom": 2.82, "mean_angstrom": 3.13, "film_atoms": 15, "film_atoms_near_the_least": 8, "near_means_within_angstrom": 0.35}, "Pb–O": {"least_angstrom": 2.4, "mean_angstrom": 2.98, "film_atoms": 15, "film_atoms_near_the_least": 7, "near_means_within_angstrom": 0.35}}, "in_the_top_angstrom_of_a_cell_of_the_bare_face": "2 O and 2 Zn", "area_angstrom2": 145.1, "film_principal_strains": [-0.0228, -0.0684], "angle_as_laid_between_film_shortest_in_plane_bond_and_face_shortest_repeat_degrees": 19.7, "k_mesh": [2, 2, 1], "electron_barrier_with_HSE06_edges_eV": -0.0, "ceramic_HSE06_gap_on_its_mesh_eV": 2.56, "barrier_range_over_the_middle_atoms_eV": 0.17, "barrier_definition": "The bulk's HSE06 conduction edge, lined up on the electrostatic potential at the slab's middle atoms, less the slab's r²SCAN+rVV10 Fermi level. The range is the span of those atoms' line-ups. That span is between single sites of a thin, relaxed slab, and isn't the mean's error. In 173 test designs the innermost atoms alone moved the mean by at most about 0.25 eV.", "bulk_HSE06_and_r2SCAN_edges_seconds_on_16_CPUs": 14, "structure_relaxed_by_PET_MAD": {"cell_angstrom": [[-5.586, -10.391, 0.0], [11.172, -5.195, 0.0], [0.0, 0.0, 31.082]], "elements": ["Zn", "Zn", "Zn", "Zn", "Zn", "Zn", "Zn", "Zn", "Zn", "Zn", "O", "O", "O", "O", "O", "O", "O", "O", "O", "O", "Zn", "Zn", "Zn", "Zn", "Zn", "Zn", "Zn", "Zn", "Zn", "Zn", "O", "O", "O", "O", "O", "O", "O", "O", "O", "O", "Zn", "Zn", "Zn", "Zn", "Zn", "Zn", "Zn", "Zn", "Zn", "Zn", "O", "O", "O", "O", "O", "O", "O", "O", "O", "O", "Zn", "Zn", "Zn", "Zn", "Zn", "O", "O", "O", "O", "O", "Zn", "Zn", "Zn", "Zn", "Zn", "O", "O", "O", "O", "O", "Zn", "Zn", "Zn", "Zn", "Zn", "O", "O", "O", "O", "O", "Zn", "Zn", "Zn", "Zn", "Zn", "O", "O", "O", "O", "O", "Zn", "Zn", "Zn", "Zn", "Zn", "Zn", "Zn", "Zn", "Zn", "Zn", "O", "O", "O", "O", "O", "O", "O", "O", "O", "O", "Pb", "Pb", "Pb", "Pb", "Pb", "Pb", "Pb", "Pb", "Pb", "Pb", "Pb", "Pb", "Pb", "Pb", "Pb", "Pb", "Pb", "Pb", "Pb", "Pb", "Pb", "Pb", "Pb", "Pb", "Pb", "Pb", "Pb", "Pb", "Pb", "Pb", "Pb", "Pb", "Pb", "Pb", "Pb", "Pb", "Pb", "Pb", "Pb", "Pb", "Pb", "Pb", "Pb", "Pb", "Pb", "Pb", "Pb", "Pb", "Pb", "Pb", "Pb", "Pb", "Pb", "Pb", "Pb", "Pb", "Pb", "Pb", "Pb", "Pb"], "positions_angstrom": [[2.075, -5.309, 5.737], [7.661, -10.504, 5.737], [-3.511, -10.504, 5.737], [7.661, -5.309, 5.737], [2.075, -10.504, 5.737], [3.512, -7.906, 5.732], [-2.074, -7.906, 5.732], [3.512, -2.711, 5.732], [9.098, -7.906, 5.732], [3.512, -13.102, 5.732], [1.823, -7.137, 5.5], [-3.763, -7.137, 5.5], [1.823, -1.941, 5.5], [7.409, -7.137, 5.5], [1.823, -12.332, 5.5], [3.762, -9.733, 5.5], [-1.825, -9.733, 5.5], [3.762, -4.538, 5.5], [-1.825, -4.538, 5.5], [9.348, -4.538, 5.5], [4.679, -5.173, 7.08], [-0.907, -5.173, 7.08], [-0.907, -10.369, 7.08], [10.265, -5.173, 7.08], [4.679, -10.369, 7.08], [0.906, -7.77, 7.082], [6.492, -12.966, 7.082], [0.906, -2.575, 7.082], [6.492, -7.77, 7.082], [0.906, -12.966, 7.082], [4.638, -7.146, 7.118], [-0.948, -7.146, 7.118], [-0.948, -12.341, 7.118], [-0.948, -1.95, 7.118], [4.638, -12.341, 7.118], [0.947, -9.743, 7.119], [-4.639, -9.743, 7.119], [0.947, -4.547, 7.119], [6.533, -9.743, 7.119], [6.533, -4.547, 7.119], [1.862, -5.197, 8.748], [7.448, -10.393, 8.748], [-3.724, -10.393, 8.748], [7.448, -5.197, 8.748], [1.862, -10.393, 8.748], [3.724, -7.795, 8.748], [-1.862, -7.795, 8.748], [3.724, -2.6, 8.748], [9.31, -7.795, 8.748], [3.724, -12.991, 8.748], [1.862, -7.169, 8.748], [-3.724, -7.169, 8.748], [1.862, -1.973, 8.748], [7.448, -7.169, 8.748], [1.862, -12.364, 8.748], [3.724, -9.767, 8.748], [-1.862, -9.767, 8.748], [3.724, -4.571, 8.748], [-1.862, -4.571, 8.748], [9.31, -4.571, 8.748], [4.642, -5.195, 10.357], [-0.931, -5.185, 10.355], [-0.929, -10.41, 10.332], [10.23, -5.196, 10.356], [4.659, -10.404, 10.339], [4.648, -7.175, 10.38], [-0.916, -7.158, 10.35], [-0.938, -12.384, 10.382], [-0.946, -1.986, 10.39], [4.638, -12.382, 10.396], [0.942, -7.812, 10.346], [6.502, -13.006, 10.331], [0.926, -2.59, 10.333], [6.512, -7.793, 10.346], [0.938, -12.985, 10.354], [0.935, -9.785, 10.38], [-4.66, -9.785, 10.376], [0.935, -4.566, 10.377], [6.53, -9.772, 10.388], [6.51, -4.576, 10.364], [1.87, -5.22, 11.967], [7.476, -10.406, 11.985], [-3.758, -10.399, 12.023], [7.438, -5.205, 11.962], [1.861, -10.389, 12.021], [1.851, -7.188, 11.999], [-3.721, -7.179, 11.969], [1.853, -1.988, 11.995], [7.441, -7.19, 12.023], [1.85, -12.373, 12.014], [3.722, -7.795, 12.009], [-1.858, -7.8, 11.926], [3.723, -2.608, 12.005], [9.297, -7.812, 11.996], [3.711, -13.001, 12.029], [3.734, -9.776, 11.983], [-1.896, -9.769, 11.953], [3.725, -4.585, 12.026], [-1.829, -4.595, 12.055], [9.299, -4.591, 12.011], [4.706, -5.264, 13.574], [-0.879, -5.29, 13.614], [-0.846, -10.392, 13.449], [10.244, -5.224, 13.604], [4.685, -10.439, 13.521], [0.909, -7.859, 13.59], [6.488, -13.08, 13.496], [0.845, -2.72, 13.436], [6.415, -7.861, 13.527], [0.828, -12.969, 13.566], [4.653, -7.172, 13.602], [-0.943, -7.212, 13.563], [-0.99, -12.315, 13.598], [-0.916, -1.989, 13.604], [4.696, -12.367, 13.614], [0.929, -9.757, 13.599], [-4.709, -9.792, 13.604], [0.944, -4.613, 13.611], [6.539, -9.793, 13.606], [6.491, -4.534, 13.542], [-1.847, -11.561, 15.955], [-0.857, -14.669, 16.68], [2.338, -15.165, 15.47], [-5.089, -10.347, 16.56], [-3.377, -16.379, 15.348], [0.629, -17.681, 16.682], [3.868, -18.26, 15.782], [-4.209, -13.589, 16.931], [-5.036, -19.265, 16.756], [-1.902, -19.766, 15.92], [1.592, -20.839, 15.832], [-6.382, -16.153, 16.795], [1.513, -11.987, 16.114], [-0.915, -23.012, 16.12], [-7.952, -18.638, 15.299], [-2.495, -9.325, 18.619], [-1.239, -12.271, 19.451], [2.114, -13.181, 18.961], [5.316, -13.796, 19.642], [-3.399, -14.935, 19.812], [-0.013, -15.547, 19.752], [3.293, -16.365, 18.67], [-4.588, -11.696, 19.74], [-5.687, -17.492, 19.744], [-2.333, -17.811, 18.499], [1.048, -18.693, 19.774], [-6.821, -14.223, 19.508], [-4.312, -20.485, 19.863], [-1.172, -20.943, 18.933], [2.109, -21.922, 19.612], [-3.677, -8.232, 22.721], [-2.56, -11.349, 22.721], [0.792, -12.042, 22.721], [4.143, -12.735, 22.721], [-4.795, -13.774, 22.721], [-1.443, -14.467, 22.721], [1.909, -15.159, 22.721], [5.26, -15.852, 22.721], [-7.029, -16.198, 22.721], [-3.677, -16.891, 22.721], [-0.326, -17.584, 22.721], [3.026, -18.277, 22.721], [-5.912, -19.316, 22.721], [-2.56, -20.009, 22.721], [0.792, -20.701, 22.721], [-0.698, -10.772, 25.582], [0.419, -13.889, 25.582], [3.771, -14.582, 25.582], [-4.05, -10.079, 25.582], [-1.815, -16.314, 25.582], [1.536, -17.007, 25.582], [4.888, -17.7, 25.582], [-2.933, -13.197, 25.582], [-4.05, -18.739, 25.582], [-0.698, -19.431, 25.582], [2.654, -20.124, 25.582], [-5.167, -15.621, 25.582], [2.654, -11.465, 25.582], [0.419, -22.549, 25.582], [-7.402, -18.046, 25.582]]}, "structure_relaxed_by_DFT": {"cell_angstrom": [[-5.586, -10.391, 0.0], [11.172, -5.195, 0.0], [0.0, 0.0, 31.082]], "elements": ["Zn", "Zn", "Zn", "Zn", "Zn", "Zn", "Zn", "Zn", "Zn", "Zn", "O", "O", "O", "O", "O", "O", "O", "O", "O", "O", "Zn", "Zn", "Zn", "Zn", "Zn", "Zn", "Zn", "Zn", "Zn", "Zn", "O", "O", "O", "O", "O", "O", "O", "O", "O", "O", "Zn", "Zn", "Zn", "Zn", "Zn", "Zn", "Zn", "Zn", "Zn", "Zn", "O", "O", "O", "O", "O", "O", "O", "O", "O", "O", "Zn", "Zn", "Zn", "Zn", "Zn", "O", "O", "O", "O", "O", "Zn", "Zn", "Zn", "Zn", "Zn", "O", "O", "O", "O", "O", "Zn", "Zn", "Zn", "Zn", "Zn", "O", "O", "O", "O", "O", "Zn", "Zn", "Zn", "Zn", "Zn", "O", "O", "O", "O", "O", "Zn", "Zn", "Zn", "Zn", "Zn", "Zn", "Zn", "Zn", "Zn", "Zn", "O", "O", "O", "O", "O", "O", "O", "O", "O", "O", "Pb", "Pb", "Pb", "Pb", "Pb", "Pb", "Pb", "Pb", "Pb", "Pb", "Pb", "Pb", "Pb", "Pb", "Pb", "Pb", "Pb", "Pb", "Pb", "Pb", "Pb", "Pb", "Pb", "Pb", "Pb", "Pb", "Pb", "Pb", "Pb", "Pb", "Pb", "Pb", "Pb", "Pb", "Pb", "Pb", "Pb", "Pb", "Pb", "Pb", "Pb", "Pb", "Pb", "Pb", "Pb", "Pb", "Pb", "Pb", "Pb", "Pb", "Pb", "Pb", "Pb", "Pb", "Pb", "Pb", "Pb", "Pb", "Pb", "Pb"], "positions_angstrom": [[2.075, -5.309, 5.737], [7.661, -10.504, 5.737], [-3.511, -10.504, 5.737], [7.661, -5.309, 5.737], [2.075, -10.504, 5.737], [3.512, -7.906, 5.732], [-2.074, -7.906, 5.732], [3.512, -2.711, 5.732], [9.098, -7.906, 5.732], [3.512, -13.102, 5.732], [1.823, -7.137, 5.5], [-3.763, -7.137, 5.5], [1.823, -1.941, 5.5], [7.409, -7.137, 5.5], [1.823, -12.332, 5.5], [3.762, -9.733, 5.5], [-1.825, -9.733, 5.5], [3.762, -4.538, 5.5], [-1.825, -4.538, 5.5], [9.348, -4.538, 5.5], [4.679, -5.173, 7.08], [-0.907, -5.173, 7.08], [-0.907, -10.369, 7.08], [10.265, -5.173, 7.08], [4.679, -10.369, 7.08], [0.906, -7.77, 7.082], [6.492, -12.966, 7.082], [0.906, -2.575, 7.082], [6.492, -7.77, 7.082], [0.906, -12.966, 7.082], [4.638, -7.146, 7.118], [-0.948, -7.146, 7.118], [-0.948, -12.341, 7.118], [-0.948, -1.95, 7.118], [4.638, -12.341, 7.118], [0.947, -9.743, 7.119], [-4.639, -9.743, 7.119], [0.947, -4.547, 7.119], [6.533, -9.743, 7.119], [6.533, -4.547, 7.119], [1.862, -5.197, 8.748], [7.448, -10.393, 8.748], [-3.724, -10.393, 8.748], [7.448, -5.197, 8.748], [1.862, -10.393, 8.748], [3.724, -7.795, 8.748], [-1.862, -7.795, 8.748], [3.724, -2.6, 8.748], [9.31, -7.795, 8.748], [3.724, -12.991, 8.748], [1.862, -7.169, 8.748], [-3.724, -7.169, 8.748], [1.862, -1.973, 8.748], [7.448, -7.169, 8.748], [1.862, -12.364, 8.748], [3.724, -9.767, 8.748], [-1.862, -9.767, 8.748], [3.724, -4.571, 8.748], [-1.862, -4.571, 8.748], [9.31, -4.571, 8.748], [4.644, -5.19, 10.37], [-0.923, -5.186, 10.358], [-0.927, -10.409, 10.346], [10.232, -5.191, 10.37], [4.669, -10.406, 10.341], [4.651, -7.165, 10.358], [-0.914, -7.153, 10.331], [-0.933, -12.38, 10.365], [-0.938, -1.977, 10.361], [4.638, -12.379, 10.378], [0.941, -7.811, 10.356], [6.502, -13.008, 10.34], [0.932, -2.589, 10.349], [6.51, -7.791, 10.359], [0.942, -12.983, 10.372], [0.936, -9.781, 10.357], [-4.66, -9.782, 10.357], [0.94, -4.562, 10.362], [6.537, -9.768, 10.376], [6.509, -4.569, 10.344], [1.878, -5.196, 11.975], [7.48, -10.4, 11.996], [-3.757, -10.397, 12.022], [7.417, -5.189, 11.972], [1.873, -10.377, 12.012], [1.867, -7.162, 11.964], [-3.717, -7.167, 11.946], [1.869, -1.982, 11.984], [7.442, -7.173, 12.005], [1.857, -12.357, 12.01], [3.733, -7.78, 12.012], [-1.849, -7.783, 11.933], [3.739, -2.592, 12.016], [9.298, -7.793, 11.976], [3.714, -12.992, 12.037], [3.746, -9.76, 11.954], [-1.902, -9.752, 11.926], [3.736, -4.563, 12.015], [-1.83, -4.574, 12.017], [9.279, -4.575, 11.98], [4.694, -5.253, 13.584], [-0.835, -5.258, 13.55], [-0.871, -10.316, 13.476], [10.176, -5.202, 13.612], [4.714, -10.42, 13.49], [0.92, -7.833, 13.558], [6.49, -13.099, 13.464], [0.866, -2.677, 13.464], [6.452, -7.846, 13.543], [0.839, -12.932, 13.578], [4.68, -7.162, 13.586], [-0.923, -7.168, 13.538], [-0.975, -12.266, 13.591], [-0.909, -1.974, 13.558], [4.722, -12.346, 13.59], [0.933, -9.728, 13.556], [-4.752, -9.809, 13.572], [0.975, -4.573, 13.61], [6.568, -9.781, 13.616], [6.465, -4.497, 13.529], [-1.891, -11.586, 15.867], [-0.983, -14.622, 16.742], [2.335, -15.146, 15.459], [-5.108, -10.306, 16.432], [-3.348, -16.436, 15.375], [0.47, -17.611, 16.589], [3.73, -18.21, 15.665], [-4.33, -13.604, 16.765], [-5.12, -19.277, 16.696], [-2.036, -19.784, 15.84], [1.466, -20.744, 15.922], [-6.457, -16.123, 16.675], [1.416, -12.098, 16.295], [-0.997, -22.97, 16.122], [-8.007, -18.67, 15.286], [-2.421, -9.327, 18.458], [-1.146, -12.232, 19.54], [2.183, -13.19, 19.144], [5.412, -13.816, 19.537], [-3.298, -14.882, 19.613], [0.033, -15.606, 19.683], [3.38, -16.386, 18.494], [-4.519, -11.693, 19.575], [-5.594, -17.419, 19.646], [-2.317, -17.861, 18.412], [1.152, -18.716, 19.623], [-6.725, -14.225, 19.366], [-4.293, -20.41, 19.754], [-1.076, -20.95, 18.888], [2.24, -21.995, 19.632], [-3.699, -8.234, 22.524], [-2.582, -11.351, 22.524], [0.77, -12.044, 22.524], [4.122, -12.737, 22.524], [-4.816, -13.776, 22.524], [-1.464, -14.469, 22.524], [1.887, -15.161, 22.524], [5.239, -15.854, 22.524], [-7.05, -16.201, 22.524], [-3.699, -16.893, 22.524], [-0.347, -17.586, 22.524], [3.005, -18.279, 22.524], [-5.933, -19.318, 22.524], [-2.582, -20.011, 22.524], [0.77, -20.703, 22.524], [-0.72, -10.774, 25.384], [0.398, -13.891, 25.384], [3.749, -14.584, 25.384], [-4.071, -10.081, 25.384], [-1.837, -16.316, 25.384], [1.515, -17.009, 25.384], [4.867, -17.702, 25.384], [-2.954, -13.199, 25.384], [-4.071, -18.741, 25.384], [-0.72, -19.433, 25.384], [2.632, -20.126, 25.384], [-5.188, -15.623, 25.384], [2.632, -11.467, 25.384], [0.398, -22.551, 25.384], [-7.423, -18.048, 25.384]]}, "notes_on_the_results": {"known_limit": "The work to part is the strained film's, while the metal's surface energy is the unstrained one. The contact angle, the cap on the work of adhesion and any interface energy therefore mix the two, and may be biased where the strain changes the film's area by over 5%, as it does in this cell. The size of that bias wasn't calculated. The size of a negative barrier is unsure. Such a value says only that this method finds no barrier, with r²SCAN+rVV10's Fermi level above even HSE06's bulk conduction edge. Electrons can then enter the ceramic and bend its bands over 1 to 3 nm, so the value depends on the depth at which it's read, which here is the middle of a thin slab. On TiO₂ and titanates, and less so on NaTaO₃ and WO₃, a negative value may come more from the line-up than from bending, as it depends on which atoms place the edge. Which atoms place the edge correctly wasn't established.", "warnings": ["In every placing that PET-MAD tried, some atom left its layer, so this interface is not abrupt."]}, "run_times": ["search of a film's placings with PET-MAD (180 atoms): 137 s on 16 vCPUs (AMD EPYC).", "r²SCAN+rVV10 relaxation of a slab, 5 runs (60 to 180 atoms): 57 to 695 s each on 16 vCPUs (AMD EPYC).", "r²SCAN+rVV10 levels of a slab (180 atoms): 120 s on 16 vCPUs (Intel Xeon)."]}